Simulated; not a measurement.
{"formula": "La2Ni3Ga5", "space_group": "Ibam", "property": "plasma frequency and Fermi velocity", "method": {"name": "r²SCAN", "program": "The DFT code and BoltzTraP2 26.3.1", "known_error": "In our tests on 28 metals, its plasma frequencies missed the measured ones by 13% in the median and were mostly too high, most of all in the magnets Fe and FeSn, at 1.7 and 2.6 times the measured."}, "notes": ["BoltzTraP2 interpolated the bands from 698 irreducible k-points. The sums over the Fermi surface are at 300 K, without spin–orbit coupling. The plasma frequency is Drude's, unscreened. All electrons are taken to have one mean free path λ, which isn't calculated. Correlations that make electrons heavier are left out.", "These are the figures of the magnetic order that is given, and can change much with that order."], "caution": "The crystal's structure or ground state is in some doubt; see the notes after the results.", "structure": {"cell": {"a": 10.138, "b": 12.408, "c": 5.662}, "sites": [["La", "8j", 0.2249, 0.3642, 0], ["Ni", "4a", 0, 0, 0.25], ["Ni", "8j", 0.1017, 0.6389, 0], ["Ga", "4b", 0.5, 0, 0.25], ["Ga", "8g", 0, 0.2189, 0.25], ["Ga", "8j", 0.1563, 0.0961, 0]], "relaxed_in": "r²SCAN", "starting_structure": "a calculated one from the Alexandria database"}, "values": {"plasma_frequency_eV": 2.49, "rms_fermi_velocity_1e5_m_per_s": 2.98, "resistivity_times_mean_free_path_1e-16_ohm_m2": 26.1, "lowest_plasma_frequency_eV": 2.02, "highest_plasma_frequency_eV": 3.07, "resistivity_times_mean_free_path_along_best_axis_1e-16_ohm_m2": 18.1, "resistivity_times_mean_free_path_along_worst_axis_1e-16_ohm_m2": 38.0, "spin_polarisation_of_current_percent": 0}, "ground_state": {"method": "r²SCAN", "program": "dft", "energy_above_hull_meV_per_atom": 18, "magnetic_order": "ferromagnetic", "kind_of_order_is_decided_in_this_method": false}, "notes_on_the_results": {"notes": ["The plasma frequency is 3.07 eV along c, 2.26 along b and 2.02 along a, with a root mean square of 2.49.", "The resistivity times λ is 18.1 × 10⁻¹⁶ Ω m² along c, 30.1 along b and 38.0 along a, with a harmonic mean of 26.1.", "The mean plasma frequency is 1.77 eV for the majority spin and 1.76 eV for the minority spin, which add in squares. In these sums the two spins have 0.22 and 0.26 states per eV and atom, with root-mean-square velocities of 3.14 and 2.84 × 10⁵ m/s. With one relaxation time, the current's spin polarisation is 0%.", "The remaining notes are on the crystal's structure and ground state.", "The magnetic order is undecided, since the lowest states are too close to rank with confidence. DFT often gives a metal weak moments that the real one lacks, so this one's may not be real."]}, "run_times": {"this_property": ["r²SCAN single point with band energies, 8 runs (20 atoms, 320 k-points, spin-polarised): from 51 s (bands at 106 k-points) to 4.5 min (bands at 320 k-points) on 16 vCPUs, summing to 21 min.", "BoltzTraP2, band interpolation and Boltzmann transport, 4 runs (20 atoms): from 4 s (20 bands, 51 irreducible k-points) to 9 s (21 bands, 698 irreducible k-points) on 4 vCPUs (AMD EPYC), summing to 25 s.", "Together these used 5.5 vCPU-hours."]}}